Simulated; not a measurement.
{"formula": "MgCdS2", "space_group": "P4/mmm", "property": "band gap", "method": {"name": "HSE06, without phonons or spin–orbit coupling, but for the values that name the coupling", "program": "dft", "known_error": "In our tests on 150 semiconductors to which it gave 1 to 4 eV, HSE06 missed the measured gap by 0.3 eV on average, and was up to about 1 eV too narrow in ionic ones."}, "caution": "The crystal's structure or ground state is in some doubt; see the notes after the results.", "values": {"band_gap_eV": 1.23, "gap_type": "indirect", "valence_top_at": "R", "conduction_bottom_at": "M", "least_direct_gap_eV": 2.49, "least_direct_gap_at": "Γ", "band_gap_with_spin_orbit_eV": 1.23}, "structure": {"cell": {"a": 3.782, "c": 5.355}, "sites": [["Mg", "1a", 0, 0, 0], ["Cd", "1d", 0.5, 0.5, 0.5], ["S", "1b", 0, 0, 0.5], ["S", "1c", 0.5, 0.5, 0]], "relaxed_in": "r²SCAN", "starting_structure": "a calculated one from the Materials Project"}, "ground_state": {"method": "r²SCAN", "program": "dft", "energy_above_hull_meV_per_atom": 69, "band_gap_eV": 0.73, "magnetic_order": "none"}, "notes_on_the_results": {"notes": ["Spin–orbit coupling doesn't change the gap in r²SCAN on this structure, and so is taken not to change HSE06's.", "The remaining notes are on the crystal's structure and ground state.", "Another structure of this formula, one built by analogy in space group P-4m2, lies 51 meV per atom below the crystal."]}, "run_times": {"this_property": ["HSE06 single point with band energies (4 atoms, 245 k-points, bands at 4 k-points): 18 s on 16 vCPUs (Intel Xeon).", "r²SCAN+SOC single point with band energies (4 atoms, 108 k-points, with a search for the band edges over many further k-points): 14 s on 4 vCPUs (Intel Xeon).", "Together these used 5.7 vCPU-minutes.", "Of these, the runs added for a study of the band edges with spin–orbit coupling (methods run: r²SCAN+SOC) used 56 vCPU-seconds.", "A calculation may also rest on runs that weren't added for it."]}}